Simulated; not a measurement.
{"formula": "BaV13O18", "space_group": "P1", "property": "vacancy", "of": {"defect": "V vacancy", "charge": 0}, "method": {"name": "r²SCAN+U (U = 1 eV on V) supercell, relaxed in a fixed cell", "program": "dft", "known_error": ""}, "notes": ["Those differ slightly, which adds to the error of any difference between the runs, and can by itself fail a check.", "Only the neutral defect was calculated, though in a crystal with a gap a charged one may cost less.", "An element's sites are numbered in the order in which the structure lists them.", "The remaining notes are on the crystal's structure and ground state.", "In our tests on oxides, the gap in r²SCAN with a U missed measured ones by 0.5 eV on average, and was about as often too wide as too narrow.", "r²SCAN+U can choose the wrong magnetic order, or give one to a crystal that really has none.", "With a U, an order of the d orbitals can distort a crystal far more than it really does."], "caution": "The crystal's structure or ground state is in some doubt; see the notes after the results.", "structure": {"cell": {"a": 7.206, "b": 7.786, "c": 7.819, "alpha": 110.62, "beta": 108, "gamma": 107.72}, "sites": [["Ba", "1a", 0, 0, 0], ["V", "1a", 0.0746, 0.5135, 0.1892], ["V", "1a", 0.1265, 0.1902, 0.678], ["V", "1a", 0.2408, 0.5767, 0.6336], ["V", "1a", 0.3344, 0.9506, 0.5731], ["V", "1a", 0.4005, 0.631, 0.0529], ["V", "1a", 0.4381, 0.3217, 0.5113], ["V", "1a", 0.4989, 0.0068, 0.9941], ["V", "1a", 0.5611, 0.6787, 0.4844], ["V", "1a", 0.6002, 0.3536, 0.9406], ["V", "1a", 0.6676, 0.0577, 0.4292], ["V", "1a", 0.767, 0.4247, 0.3628], ["V", "1a", 0.8735, 0.802, 0.3085], ["V", "1a", 0.9229, 0.4865, 0.8047], ["O", "1a", 0.051, 0.6692, 0.4514], ["O", "1a", 0.1141, 0.3775, 0.9379], ["O", "1a", 0.1628, 0.0626, 0.4215], ["O", "1a", 0.226, 0.7314, 0.8949], ["O", "1a", 0.2608, 0.4354, 0.375], ["O", "1a", 0.3097, 0.0968, 0.835], ["O", "1a", 0.3834, 0.7845, 0.3258], ["O", "1a", 0.4087, 0.4562, 0.7836], ["O", "1a", 0.4994, 0.8294, 0.7223], ["O", "1a", 0.503, 0.1729, 0.2738], ["O", "1a", 0.5882, 0.5374, 0.2093], ["O", "1a", 0.6197, 0.2158, 0.6671], ["O", "1a", 0.6652, 0.8996, 0.1633], ["O", "1a", 0.7423, 0.5656, 0.6186], ["O", "1a", 0.7855, 0.2624, 0.1064], ["O", "1a", 0.827, 0.9378, 0.566], ["O", "1a", 0.8821, 0.6208, 0.0478], ["O", "1a", 0.9563, 0.3324, 0.5471]], "relaxed_in": "r²SCAN+U (U = 1 eV on V)", "starting_structure": "a measured one from the Crystallography Open Database"}, "values": {"formation_energy_with_its_atom_put_in_its_element_eV": null, "element_as": null, "change_of_net_moment_muB": null}, "ground_state": {"method": "r²SCAN+U", "program": "dft", "energy_above_hull_meV_per_atom": 2, "magnetic_order": "ferrimagnetic", "kind_of_order_is_decided_in_this_method": false}, "notes_on_the_results": {"notes": ["Its energy isn't settled. It changes how the orbitals are filled over 5.0 Å away, so the supercell has left the crystal's state. In a supercell of 128 atoms that repeats every 12.1 Å, the calculation gave 1.40 eV for the vacancy on V6, against V's fitted energy. The vacancy is set against the supercell relaxed without it, which lies 0.03 eV under the undistorted crystal. The cell's net moment changed by −3.00 μB. A lone vacancy's energy in this crystal may be very different, so nothing here counts as a value. A learned potential (PET-OMat) gave DFT its first guess. Five further starting structures for DFT, on one of the sites, had a new bond or two between the vacancy's anions, or one anion moved into the empty site. One of the second kind gave the lowest form. Its lead over the other forms may include the crystal's own gain. Such a starting structure might lower another site too.", "The remaining notes are on the crystal's structure and ground state.", "Its volume ends 7% larger than in the measured structure from which it began, which is beyond the usual error.", "The crystal's relaxation began in space group R-3 with 32 atoms in the primitive cell, and didn't keep that symmetry.", "The magnetic order is undecided, since the runs disagree on how the lowest states rank."]}, "run_times": {"this_property": ["The learned potential PET-OMat, relaxations of a supercell with a vacancy (127 atoms, 13 defect positions): 12 min on 16 vCPUs (AMD EPYC).", "r²SCAN+U relaxation in a fixed cell, 55 runs (127 atoms, 8 k-points, spin-polarised): from 9.1 min (7 steps) to 44 min (29 steps) on 16 vCPUs (AMD EPYC), summing to 19 h.", "r²SCAN+U single point, 6 runs (spin-polarised): from 34 s (32 atoms, 32 k-points) to 11 min (127 atoms, 3×3×3 k-mesh) on 16 vCPUs (AMD EPYC), summing to 41 min.", "r²SCAN+U relaxation in a fixed cell (127 atoms, 8 k-points, spin-polarised, 10 steps): 2.6 h on 16 vCPUs (AMD EPYC).", "r²SCAN+U relaxation in a fixed cell (127 atoms, 8 k-points, spin-polarised, 16 steps): 6.0 h on 32 vCPUs (AMD EPYC).", "r²SCAN+U relaxation in a fixed cell, 8 runs (8 k-points, spin-polarised): from 14 min (128 atoms, 8 steps) to 30 min (127 atoms, 28 steps) on 16 vCPUs (AMD EPYC), summing to 3.0 h.", "r²SCAN+U relaxation in a fixed cell, with its SCF unconverged (127 atoms, 8 k-points, spin-polarised, 10 steps): 4.5 h on 16 vCPUs (AMD EPYC).", "r²SCAN+U single point, 2 runs (3×3×3 k-mesh, spin-polarised): 6.7 min (127 atoms) and 11 min (128 atoms) on 16 vCPUs (AMD EPYC).", "Together these used 676 vCPU-hours.", "Its runs, timed or not, include those on the perfect crystal, but not any shared ones behind its element's energy."]}}